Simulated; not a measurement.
{"formula": "La4IrTeS2", "space_group": "P2/m", "property": "orbital make-up of the electronic states", "method": {"name": "r²SCAN+rVV10, with Löwdin's projections of the states", "program": "our DFT code", "known_error": "In our tests on 61 crystals, our DFT code and VASP agreed within 0.05 eV on a centre and 1 point on a share nine times in ten, but another choice of orbitals often changes a share by 10 to 60% of itself, and typically moves a centre by 0.1 eV, or by 0.3 for an early metal's d and 0.7 for a metal's p."}, "notes": ["Our DFT code projects the states on free atoms' orbitals, made orthogonal by Löwdin's method, and our own script averages over energy, so counts and shares are approximate.", "A shell's centre is the mean energy of the middle 80% of its filled states, over all its element's atoms, and its marks are the means around their 10% and 90% points. Its count includes its share of the bonds, so a formally empty shell has one too.", "Energies are from the Fermi level, and states are counted down to −12 eV, or −17 for La 5d, Te 5s, Te 5p and S 3p. A shell may have gaps between its marks, so its centre is a mean and needn't be a level. Weight in a distant band can pull a mark far out, and the centre too.", "Densities of states are of both spins, and are converged to about 5%, except beside narrow peaks and in dips. Those at the Fermi level are averaged over about 0.1 eV, so beside a steep edge they take in its tail.", "The rest of the states lies in shells that aren't named, such as most elements' outer s, or in no orbital, as between the atoms. Most metals' empty p shells aren't projected on, so their neighbours' counts and shares take in part of that weight.", "The d shell of La is wide enough to take in part of the neighbours' states, so its weight in the filled states and at the Fermi level can be too high.", "The f shell of La is empty in the free atom, so its count is mixed in from other states, and its weight in the filled states and at the Fermi level depends much on the projection.", "These states are calculated without spin–orbit coupling, which would split Ir 5d and Te 5p."], "structure": {"cell": {"a": 7.436, "b": 4.213, "c": 7.629, "beta": 109.93}, "sites": [["La", "2m", 0.2747, 0, 0.7658], ["La", "2n", 0.2328, 0.5, 0.2179], ["Ir", "1a", 0, 0, 0], ["Te", "1f", 0, 0.5, 0.5], ["S", "1e", 0.5, 0.5, 0], ["S", "1g", 0.5, 0, 0.5]], "relaxed_in": "r²SCAN+rVV10", "starting_structure": "a calculated one from the Alexandria database"}, "values": {"filled_shells": {"La 5d": {"electrons_per_atom": 2.1, "centre_eV": -2.89, "lower_mark_eV": null, "upper_mark_eV": -0.2}, "La 4f": {"electrons_per_atom": 0.2, "centre_eV": -2.42, "lower_mark_eV": -4.3, "upper_mark_eV": -0.2}, "Ir 5d": {"electrons_per_atom": 8.0, "centre_eV": -2.4, "lower_mark_eV": -3.2, "upper_mark_eV": -2.1}, "Te 5s": {"electrons_per_atom": 1.5, "centre_eV": -11.92, "lower_mark_eV": -12.0, "upper_mark_eV": -11.8}, "Te 5p": {"electrons_per_atom": 4.3, "centre_eV": -3.66, "lower_mark_eV": -4.8, "upper_mark_eV": -2.8}, "S 3p": {"electrons_per_atom": 4.6, "centre_eV": -4.24, "lower_mark_eV": -5.0, "upper_mark_eV": -3.0}}, "states_at_the_fermi_level_per_eV_per_atom": 0.63, "mean_states_per_eV_per_atom_in_ranges_from_the_fermi_level": {"−1.5 to 0 eV": 0.25, "−0.3 to 0 eV": 0.74, "0 to 0.3 eV": 0.66, "0 to 1.5 eV": 0.77}, "shares_at_the_fermi_level_percent": {"La 5d": 72, "La 4f": 7, "Ir 5d": 5, "S 3p": 2, "Te 5p": 2, "the rest": 12}, "states_at_the_fermi_level_per_eV_per_atom_of_its_element": {"La 5d": 0.9, "La 4f": 0.094, "Ir 5d": 0.24, "Te 5s": 0.003, "Te 5p": 0.079, "S 3p": 0.061}}, "ground_state": {"method": "r²SCAN+rVV10", "program": "our DFT code", "energy_above_hull_meV_per_atom": 86, "magnetic_order": "none"}, "repeats": [{"of": "the analysis of the shells", "report": ["Where the record gives no value, any figure that this repeat has for it isn't a value either.", "Our own script projected VASP's r²SCAN+rVV10 states of our DFT code's structure on free atoms' orbitals, made orthogonal by Löwdin's method, so counts and shares are approximate.", "Filled states per atom, of the shells that this analysis covers, with their centre, and in brackets their mean energies around the 10% and the 90% mark: La 5d, 2.1 electrons at −2.90 eV (−7.39 to −0.20); La 4f, 0.2 electrons at −2.46 eV (−4.36 to −0.24); Ir 5d, 8.0 electrons at −2.40 eV (−3.14 to −2.08); Te 5s, 1.5 electrons at −11.90 eV (−11.98 to −11.80); Te 5p, 4.3 electrons at −3.66 eV (−4.81 to −2.76); S 3p, 4.6 electrons at −4.24 eV (−5.00 to −3.00).", "Energies are from the Fermi level, and states are counted down to −12 eV, or −17 for La 5d, Te 5s, Te 5p and S 3p. A shell may have gaps between its marks, and a little weight in a distant band can pull either one far out. The d shell of La is wide enough to take in part of its neighbours' states, so its count can be too high. The f shell of La is empty in the free atom, so what is counted in it is mixed in from other states, and depends much on the projection."]}, {"of": "the analysis of the Fermi level", "report": ["Where the record gives no value, any figure that this repeat has for it isn't a value either.", "Our own script projected VASP's r²SCAN+rVV10 states of our DFT code's structure on free atoms' orbitals, made orthogonal by Löwdin's method, so counts and shares are approximate.", "States at the Fermi level, per eV and per atom of each element: La 5d 0.908, La 4f 0.097, Ir 5d 0.238, Te 5s 0.003, Te 5p 0.082 and S 3p 0.062. So the states there are 71% La 5d, 8% La 4f, 5% Ir 5d, 2% Te 5p, 2% S 3p and 12% in other orbitals. The d shell of La is wide enough to take in part of its neighbours' states, so its share can be too high. The f shell of La is empty in the free atom, so its share depends much on the projection.", "All the states, of both spins, per eV and atom: 0.635 at the Fermi level. Below it they average 0.738 over 0.3 eV and 0.250 over 1.5 eV, and above it 0.665 and 0.769.", "Within 1.5 eV of the Fermi level, and averaged over about 0.1 eV, that density is highest (1.49) at the upper end of that range. Unaveraged, it is under 0.002, as in a gap or a very light band, from about −1.90 to −0.95 eV."]}], "notes_on_the_results": {"notes": ["Part of La 5d lies far down, among the s bands, which pull its lower mark down to −7.4 eV, so that isn't given as a value.", "Within 1.5 eV of the Fermi level the density of states, per eV and atom and averaged over about 0.1 eV, is highest (1.49) at the upper end of that range. Unaveraged, it is under 0.002, as in a gap or a very light band, from about −1.93 to −0.93 eV."]}, "run_times": {"this_property": ["Our DFT code, r²SCAN+rVV10 single point with density of states (8 atoms, 225 k-points, 1,440-point k-mesh for the density of states): 43 s on 16 vCPUs (AMD EPYC)."]}}